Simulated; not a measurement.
{"formula": "AgScF4", "space_group": "P2_1/c", "property": "lattice thermal conductivity", "of": {"temperature_K": 600}, "method": {"name": "the phonons' Boltzmann equation with three-phonon, four-phonon and isotope scattering, and wave-like tunnelling between branches, on forces from r²SCAN", "program": "The DFT code, phono3py 4.13 and FourPhonon 1.3, with our own scripts for the force constants", "known_error": "In our tests near 300 K, some in PBEsol, crystals that were too anharmonic for this method or had imaginary modes came out at 0.3 to 4 times the measured value."}, "notes": ["The crystal is taken as perfectly ordered, and any mixing of its elements on one kind of site, as in a solid solution, would usually lower the conductivity, and greatly if their masses differ widely.", "Wavevectors q are in the reciprocal axes of the conventional cell.", "The remaining notes are on the crystal's structure and ground state.", "r²SCAN puts Cu's and Ag's filled d levels too high, so such a compound's gap is typically 1 to 2 eV too narrow, and can close."], "caution": "Some of these results are doubtful; see the notes after them.", "structure": {"cell": {"a": 5.922, "b": 5.215, "c": 5.621, "beta": 99.43}, "sites": [["Ag", "2a", 0, 0, 0], ["Sc", "2d", 0.5, 0, 0.5], ["F", "4e", 0.1905, 0.1427, 0.3977], ["F", "4e", 0.3977, 0.6933, 0.2807]], "relaxed_in": "r²SCAN", "starting_structure": "a calculated one from the Alexandria database"}, "values": {"conductivity_W_per_m_K": null}, "ground_state": {"method": "r²SCAN", "program": "dft", "energy_above_hull_meV_per_atom": 25, "magnetic_order": "none"}, "notes_on_the_results": {"notes": ["The conductivity isn't settled, since in displacements as large as thermal motion's at 600 K the cubic forces are 33.7% of the harmonic ones, and we trust force constants of the lattice at rest only up to 30%. The fitted force constants give no imaginary phonon.", "Its phonons' widths are on average 40.6% of their frequencies, counting none as over 100%, where we trust this perturbation theory only up to 8%. Without four-phonon scattering, whose calculated rates are unsure once they are so high, the mean width would be 19.4%. The solution itself came to 0.94 W/(m K), as a mean over directions. That and the figures below may be far off, and count as no values. In our tests, crystals that were too anharmonic mostly came out at 0.4 to 0.9 times their measured conductivities, but CuI at 4 times. The force constants were fitted to the forces in 118 randomly displaced supercells, with Born charges found by perturbation theory with r²SCAN.", "By direction, the solution came to 0.76 W/(m K) along a, 1.01 along b and 1.05 along c.", "The heat capacity is 2.80 MJ/(m³ K). In displacements as large as classical thermal motion's, the cubic forces are 34% of the harmonic ones. The strongest bonds set that figure, which says little of a loosely held atom. Over all the modes, most of which carry little heat, the phonons' widths are on average 40.6% of their frequencies, and would be 19.4% without four-phonon scattering. Four-phonon collisions make 38% of the scattering of those that carry the heat.", "Half of the heat is carried by phonons below 311 cm⁻¹, and nine tenths below 501, in a spectrum that reaches 627. Half is carried by free paths of over 0.30 nm, in modes that hold 7.0% of the heat capacity. Half is carried by phonons that are faster than 2.5 km/s, and half by those that live longer than 0.11 ps. These medians follow whichever modes still carry the heat, so more scattering can raise them.", "By frequency, in steps of 100 cm⁻¹ from zero, the shares of the heat are 19, 17, 10, 38, 6 and 9%, with 1% above 600. By branch, counted from the lowest at each wavevector, the first 6 carry 3, 1, 2, 4, 3 and 2%, and the other 30 together 86%.", "These are the 8 modes with the largest shares of the heat on this mesh of 729 wavevectors, each with its number of equivalent wavevectors, its frequency, speed and lifetime, and their joint share: branch 4 at q = (1/9, 0, 0), ×2, 24 cm⁻¹, 3.6 km/s, 1.3 ps, 0.8%; branch 1 at q = (1/9, 0, 0), ×2, 10 cm⁻¹, 2.1 km/s, 3.1 ps, 0.7%; branch 1 at q = (0, 1/9, 0), ×2, 15 cm⁻¹, 1.9 km/s, 3.1 ps, 0.6%; branch 1 at q = (0, 1/9, 1/9), ×4, 16 cm⁻¹, 1.7 km/s, 1.4 ps, 0.4%; branch 1 at q = (1/9, 1/9, 0), ×4, 14 cm⁻¹, 1.1 km/s, 2.5 ps, 0.3%; branch 32 at q = (0, 0, 1/9), ×2, 471 cm⁻¹, 10 km/s, 0.08 ps, 0.2%; branch 36 at q = (0, 0, 1/9), ×2, 576 cm⁻¹, 11 km/s, 0.08 ps, 0.2%; branch 27 at q = (5/9, 2/9, −1/3), ×4, 336 cm⁻¹, 5.8 km/s, 0.12 ps, 0.2%. The modes nearest Γ also stand for the longer waves that the mesh misses, so their shares, and those of the lowest frequencies, depend on the mesh. The four-phonon rates are sampled at random, so the lifetime and share of a mode that is scattered mostly that way can be far off.", "It would be 21% higher without four-phonon scattering, the same with one isotope of each element, and the same by relaxation times. Tunnelling between modes gives 76% of it, or 0.72 W/(m K), which is left out of the shares of the heat above. In grains of 100 nm, whose walls scatter every phonon, it is 0.94 W/(m K), or 100% as much. That includes 0.72 W/(m K) of tunnelling, which was calculated again with the walls' scattering added to the modes' widths. Of the heat in those grains, tunnelling aside, half is carried below 311 cm⁻¹ and nine tenths below 501, and the lowest three branches carry 5%. With tunnelling, the conductivity within such a grain is 0.76 W/(m K) along a, 1.01 along b and 1.05 along c. Tunnelling isn't calculated again for the mean values without four-phonon scattering and with one isotope of each element, but is held at 0.72 W/(m K).", "By the fitted force constants, the lowest optical mode at Γ is 22 cm⁻¹, with 88% of its kinetic energy on Ag; and the lowest mode of the waves that double the cell, at q = (1/2, 1/2, 1/2), is 12 cm⁻¹, with 96% of its kinetic energy on Ag. Under 40 cm⁻¹ the fit can be off by tens of cm⁻¹, and can hide a weak instability. A mode can be low because its atoms are heavy, so these shares needn't show which atom is held most loosely.", "At 600 K its phonons are strongly damped. Heat then also shifts their frequencies, which is left out, and can change the value by a third or more.", "A separate calculation of its harmonic spectrum, by frozen waves, found no imaginary mode at its own wavevectors."]}, "run_times": {"this_property": ["Drawing of randomly displaced supercells: 2 s on 4 vCPUs (AMD EPYC).", "r²SCAN single point, 26 runs: from 7 s to 17 s (both of those: 60 atoms, 6 k-points) on 16 vCPUs (AMD EPYC), summing to 4.6 min.", "r²SCAN single point, 96 runs: from 8 s (36 atoms, 4 k-points) to 26 s (48 atoms, 2×2×2 k-mesh) on 4 vCPUs (AMD EPYC), summing to 24 min.", "r²SCAN DFPT permittivity and Born charges with their ground state (12 atoms, 90 k-points, further k-points of its own for the field's response): 32 s on 16 vCPUs (AMD EPYC).", "phono3py and FourPhonon, phonon Boltzmann transport with three-phonon scattering and randomly sampled four-phonon processes, after a fit of force constants to given forces (12 atoms, 729 three-phonon q-points): 6.8 min on 16 vCPUs (AMD EPYC).", "Together these used 4.8 vCPU-hours."]}}